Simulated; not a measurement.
{"formula": "Cs3Rb2NaCl6", "space_group": "C2/m", "property": "effective masses", "method": {"name": "r²SCAN+rVV10 without spin–orbit coupling or phonons, as the bare bands' conductivity masses, averaged over each edge's carriers at 300 K", "program": "The DFT code and BoltzTraP2 26.3.1", "known_error": "We have no test on bands as narrow as its holes', whose masses depend strongly on the functional, and whose real carriers often hop as small polarons, while in our tests the electrons' masses of 12 semiconductors were 8% off HSE06's."}, "notes": ["A carrier's mass is the harmonic mean over directions.", "The distance to the next band is the least at one k-point, among the states within 0.1 eV of the edge.", "The remaining notes are on the crystal's structure and ground state.", "The gap of a halide in r²SCAN+rVV10 is typically 25 to 35% too narrow, by our tests."], "caution": "Some of these results are doubtful; see the notes after them.", "structure": {"cell": {"a": 8.017, "b": 13.804, "c": 8.132, "beta": 109.16}, "sites": [["Cs", "2a", 0, 0, 0], ["Cs", "4g", 0, 0.3253, 0], ["Rb", "4h", 0, 0.1648, 0.5], ["Na", "2d", 0, 0.5, 0.5], ["Cl", "4i", 0.2673, 0, 0.7274], ["Cl", "8j", 0.2244, 0.3467, 0.7158]], "relaxed_in": "r²SCAN+rVV10", "starting_structure": "a calculated one from the Alexandria database"}, "values": {"electron_mass_mₑ": 0.44, "electron_masses_by_direction_mₑ": {"at 6° from a": 0.43, "along b": 0.44, "at 6° from the normal to the ab plane": 0.45}, "electron_density_of_states_mass_mₑ": 0.43, "effective_density_of_conduction_states_at_300_K_per_cm3": 7.2e+18, "conduction_bottom_at": "Γ", "distance_to_the_next_conduction_band_eV": 1.3, "hole_mass_mₑ": 6.6, "hole_masses_by_direction_mₑ": {"at 7° from [101]": 5.2, "at 8° from [10−1]": 7.2, "along b": 8.1}, "hole_density_of_states_mass_mₑ": 10, "effective_density_of_valence_states_at_300_K_per_cm3": 8e+20, "valence_top_at": "Γ", "distance_to_the_next_valence_band_eV": 0.0}, "ground_state": {"method": "r²SCAN+rVV10", "program": "dft", "energy_above_hull_meV_per_atom": 53, "magnetic_order": "none"}, "notes_on_the_results": {"notes": ["A check of the slopes at some points suggests that the interpolation makes the holes about 10% too heavy."]}, "run_times": {"this_property": ["r²SCAN+rVV10 single point with band energies, 5 runs (12 atoms, 3×3×3 k-mesh): from 9 s (bands at 46 k-points) to 33 s (bands at 260 k-points) on 16 vCPUs (Intel Xeon), summing to 92 s.", "BoltzTraP2, band interpolation and Boltzmann transport (12 atoms, 15 bands, 559 irreducible k-points): 8 s on 4 vCPUs (AMD EPYC).", "Together these used 25 vCPU-minutes."]}}